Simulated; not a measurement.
{"property": "energy of a planar fault", "host": "BN", "host_structure": "zinc-blende", "fault": "coherent twin boundary on (1 1 1)", "condition": "10×10²⁰ free holes per cm³", "series": ["The coherent twin boundary on (1 1 1) in zinc-blende BN, by free carriers"], "definition": "The energy is the excess over the perfect crystal, for each unit of the fault's area. The twin is a rotated one, which keeps the crystal's polarity. The carriers have a uniform background of opposite charge in place of dopants, in the neutral crystal's lattice. The smearing weakens their binding, and a deep level can draw only on the carriers of this short cell.", "method": "r²SCAN, with plane waves and PAW, in a periodic cell of 68 atoms with no vacuum, and two boundaries in its 71 Å. The stacking defines the structure, so none was searched for. The atoms and the cell relaxed along the normal, keeping the threefold symmetry. The plane waves faded out smoothly about a cutoff of 510 eV, with Gaussian smearing of 0.1 eV, and energies are taken to zero width. It was relaxed on 20×20×1 k-points, and its energy is on 40×40×2. The DFT code's search for lower electronic states ran on each final structure, and included magnetic ones. HSE06, PBEsol and LDA repeated it as single points on r²SCAN's structures, at 480, 480 and 480 eV. The structures were scaled by 0.999 for PBEsol and 0.992 for LDA, which brings the pure host to that functional's own volume. HSE06 took the coarser mesh, and its energies add r²SCAN's change from that to the finer one. There is no spin–orbit coupling, and no vibration or temperature. Neighbours are listed out to 1.91 Å, or to 1.22 times the nearest one's distance if that is more.", "known_errors": "Against measured intrinsic, I2 and single Shockley faults in 20 semiconductors, the median error was 10% (6 mJ/m²) in r²SCAN, 11% in HSE06, 18% in PBEsol and 29% in LDA. r²SCAN missed by a factor of 1.7 to 4.6 in ZnO, where it was low, and in GaN, InN, BeO, ZnS and ZnSe, where it was high. Other stackings' energies weren't checked. Cells half as long again moved 14 faults' energies by 1.2 mJ/m² (0.5%) on average, and at most by 9 (2.5%). The effect of strain or of carriers hasn't been checked against measurements.", "fault_energy_mJ_per_m2": {"r2SCAN": 92.5, "HSE06": 93.6, "PBEsol": 76.0, "LDA": 82.3}, "agreement": "The methods agree on the sign. They span 17.6, or 20% of their mean size.", "at_the_fault_r2SCAN": {"energy_for_each_cell_of_the_plane_meV": 32.6, "area_of_that_cell_ang2": 5.64, "on_the_coarser_mesh_mJ_per_m2": 92.4, "expansion_along_the_normal_ang": 0.019, "layers_by_cubic_or_hexagonal_stacking": "cccccccchcccccccccccccccchcccccccc", "nearest_inequivalent_atoms": [{"element": "B", "height_ang": -4.96, "stacking": "cubic", "neighbours_ang": "4 N at 1.563", "bader_charge_e": 2.26}, {"element": "N", "height_ang": -3.4, "stacking": "cubic", "neighbours_ang": "4 B at 1.563", "bader_charge_e": -2.25}, {"element": "B", "height_ang": -2.88, "stacking": "cubic", "neighbours_ang": "4 N at 1.563", "bader_charge_e": 2.26}, {"element": "N", "height_ang": -1.31, "stacking": "cubic", "neighbours_ang": "4 B at 1.564", "bader_charge_e": -2.26}, {"element": "B", "height_ang": -0.79, "stacking": "hexagonal", "neighbours_ang": "3 N at 1.565, 1 N at 1.575", "bader_charge_e": 2.26}, {"element": "N", "height_ang": 0.79, "stacking": "hexagonal", "neighbours_ang": "3 B at 1.564, 1 B at 1.575", "bader_charge_e": -2.24}, {"element": "B", "height_ang": 1.31, "stacking": "cubic", "neighbours_ang": "4 N at 1.563", "bader_charge_e": 2.27}, {"element": "N", "height_ang": 2.87, "stacking": "cubic", "neighbours_ang": "4 B at 1.562", "bader_charge_e": -2.25}, {"element": "B", "height_ang": 3.4, "stacking": "cubic", "neighbours_ang": "4 N at 1.563", "bader_charge_e": 2.26}, {"element": "N", "height_ang": 4.96, "stacking": "cubic", "neighbours_ang": "4 B at 1.563", "bader_charge_e": -2.25}]}, "perfect_crystal_r2SCAN": {"space_group": "F-43m (216)", "unstrained_cell_to_which_the_indices_refer": {"a_ang": 3.61, "b_ang": 3.61, "c_ang": 3.61, "alpha": 90.0, "beta": 90.0, "gamma": 90.0}, "bulk_modulus_at_fixed_shape_and_sites_GPa": 391, "unstrained_gap_eV": 5.0, "atoms": [{"element": "N", "neighbours_ang": "4 B at 1.563", "bader_charge_e": -2.25}, {"element": "B", "neighbours_ang": "4 N at 1.563", "bader_charge_e": 2.26}]}, "structure_r2SCAN": {"space_group": "P6_3mc (186)", "cell_ang": [[2.552, 0.0, 0.0], [1.276, 2.21, 0.0], [0.0, 0.0, 70.896]], "atoms_ang": ["B 0.000 0.000 -0.019", "N 0.000 0.000 1.544", "B 2.552 1.474 2.065", "N 2.552 1.474 3.628", "B 1.276 0.737 4.149", "N 1.276 0.737 5.712", "B 0.000 0.000 6.233", "N 0.000 0.000 7.796", "B 2.552 1.474 8.317", "N 2.552 1.474 9.880", "B 1.276 0.737 10.401", "N 1.276 0.737 11.964", "B 0.000 0.000 12.485", "N 0.000 0.000 14.048", "B 2.552 1.474 14.569", "N 2.552 1.474 16.132", "B 1.276 0.737 16.657", "N 1.276 0.737 18.233", "B 2.552 1.474 18.757", "N 2.552 1.474 20.319", "B 0.000 0.000 20.841", "N 0.000 0.000 22.403", "B 1.276 0.737 22.925", "N 1.276 0.737 24.487", "B 2.552 1.474 25.008", "N 2.552 1.474 26.571", "B 0.000 0.000 27.093", "N 0.000 0.000 28.656", "B 1.276 0.737 29.177", "N 1.276 0.737 30.740", "B 2.552 1.474 31.261", "N 2.552 1.474 32.824", "B 0.000 0.000 33.345", "N 0.000 0.000 34.908", "B 1.276 0.737 35.429", "N 1.276 0.737 36.992", "B 2.552 1.474 37.513", "N 2.552 1.474 39.076", "B 0.000 0.000 39.597", "N 0.000 0.000 41.160", "B 1.276 0.737 41.681", "N 1.276 0.737 43.244", "B 2.552 1.474 43.765", "N 2.552 1.474 45.328", "B 0.000 0.000 45.849", "N 0.000 0.000 47.412", "B 1.276 0.737 47.933", "N 1.276 0.737 49.496", "B 2.552 1.474 50.017", "N 2.552 1.474 51.580", "B 0.000 0.000 52.106", "N 0.000 0.000 53.681", "B 2.552 1.474 54.206", "N 2.552 1.474 55.767", "B 1.276 0.737 56.289", "N 1.276 0.737 57.851", "B 0.000 0.000 58.373", "N 0.000 0.000 59.935", "B 2.552 1.474 60.457", "N 2.552 1.474 62.020", "B 1.276 0.737 62.541", "N 1.276 0.737 64.104", "B 0.000 0.000 64.625", "N 0.000 0.000 66.188", "B 2.552 1.474 66.709", "N 2.552 1.474 68.272", "B 1.276 0.737 68.793", "N 1.276 0.737 70.356"]}, "notes_on_the_results": {"doubts": ["In HSE06 the DFT code warned of excitonic_instability. That is a numerical caution on a cell with little or no gap, and not a finding."]}, "run_times": ["r²SCAN relaxation of the perfect crystal, in the DFT code (2 atoms): 6 s on 8 vCPUs (AMD EPYC).", "r²SCAN relaxation of a fault, with single points of it and of the perfect crystal, in the DFT code, in which at least one calculation stopped for want of memory (68 atoms): 1,414 s on 16 vCPUs (Intel Xeon).", "HSE06 single points on r²SCAN's structures, in the DFT code (68 atoms): 48 s on one H100.", "PBEsol search for the perfect crystal's volume, in the DFT code (2 atoms): 4 s on 8 vCPUs (AMD EPYC).", "PBEsol single points on r²SCAN's structures, in the DFT code (68 atoms): 27 s on one H100.", "LDA search for the perfect crystal's volume, in the DFT code (2 atoms): 3 s on 8 vCPUs (AMD EPYC).", "LDA single points on r²SCAN's structures, in the DFT code (68 atoms): 26 s on one H100."]}